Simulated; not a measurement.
{"formula": "LaPtAuCd2", "space_group": "I4mm", "property": "Mössbauer parameters", "of": {"nucleus": "197Au"}, "method": {"name": "r²SCAN", "program": "dft", "known_error": "Those of linear gold(I) were 11 to 38% too small, and those of square-planar gold(III) up to 1.9 mm/s off, most of all where the measured one is near zero."}, "notes": ["Spin–orbit coupling is left out, which can move the gradients at and beside Pt and Au. In our tests it moved some heavy elements' by next to nothing, and Bi's in Bi₂Se₃ by over half.", "The line was fitted to shifts from −1.47 to +2.45 mm/s, so one outside that range may be further off."], "values": {"sites": {"Au": {"isomer_shift_mm_per_s": null, "quadrupole_splitting_mm_per_s": -3.13, "Vzz_1e21_V_per_m2": -29.5, "asymmetry": 0, "Vzz_axis": "along c (towards a neighbouring Pt)"}}}, "structure": {"cell": {"a": 4.146, "c": 13.224}, "sites": [["La", "2a", 0, 0, 0], ["Pt", "2a", 0, 0, 0.4111], ["Au", "2a", 0, 0, 0.6152], ["Cd", "4b", 0, 0.5, 0.2645]], "relaxed_in": "r²SCAN", "starting_structure": "a calculated one from the Open Quantum Materials Database"}, "ground_state": {"method": "r²SCAN", "program": "dft", "energy_above_hull_meV_per_atom": 3, "magnetic_order": "none"}, "notes_on_the_results": {"notes": ["The parameters are for atoms at rest. Velocities are for the γ ray of 77.3 keV. The splitting has the sign of eQVzz, for the ground level's tabulated quadrupole moment Q of +547 mb (Stone, IAEA, INDC(NDS)-0833, 2021).", "At Au the isomer shift comes out as +4.85 mm/s.", "By Löwdin's projections in the DFT code, Au's d orbitals hold 9.72 electrons, and dxy + dx²−y² − (dxz + dyz)/2 − dz² is +0.01, with z along the axis of Vzz. These counts move charge from anions to cations, so they compare only between sites with like neighbours, and to about 0.03 electron. A positive imbalance makes Vzz more positive, but uneven p orbitals, which aren't counted, often outweigh it.", "The isomer shift is against a source in Pt, from the density at the nucleus by a straight line that is fitted to the measured shifts of 12 sites. It misses those by nearly a fifth of their range, so the shift isn't given as a value."]}, "run_times": {"this_property": ["r²SCAN single point with electric field gradients (5 atoms, 4,000 k-points): 2.0 min on 4 vCPUs (Intel Xeon).", "r²SCAN single point with electric field gradients on a coarser k-mesh as a check (5 atoms, 1,728 k-points): 25 s on 4 vCPUs (Intel Xeon).", "r²SCAN single point (5 atoms, 800 k-points): 14 s on 4 vCPUs (AMD EPYC).", "Together these used 11 vCPU-minutes."]}}